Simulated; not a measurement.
{"film": "amorphous In–Ga–Zn oxide (In:Ga:Zn = 2:3:1)", "defect": "none", "method": "Plane-wave PAW DFT in VASP 6.6.1, with the potentials In_d, Ga_d_GW, Zn, O and H, at 450 eV, in a periodic amorphous cell of about 72 metal atoms, made self-consistent at the one k-point (¼, ¼, ¼). Each run begins with a rough one in PBEsol, which in a charged cell gives a BRMIX warning, as it starts from neutral atoms. Every run is a single point at a structure that r²SCAN relaxed in our DFT code, in a cell that a learned potential had quenched. r²SCAN and LAK are meta-GGAs, and HSE06 is a screened hybrid. A quadrupole coupling, as NMR sees it, is C_Q = eQV_zz/h, where V_zz is the largest principal value in size of the electric field gradient at the nucleus, with the atoms at rest and no spin. η is that tensor's asymmetry, from 0 to 1, and near 1 the sign of C_Q means little. Q is 2.85783 for ²H, −25.58 for ¹⁷O, 772 for ¹¹⁵In, 107 for ⁷¹Ga and 122 for ⁶⁷Zn, in mb (Pyykkö, Mol. Phys. 116, 1328, 2018), the last good to 8%. The cores are frozen, so their polarisation is left out. Semicore r²SCAN frees the s and p shells under the metals' d shells, with their _sv_GW potentials at 520 eV. In, Ga and Zn count as bonded to O within 2.65, 2.35 and 2.5 Å, and to H within 2.45, 2.2 and 2.25, and H to O within 1.3.", "film's_making": "The film is modelled by 8 cubic, periodic and stoichiometric cells of 174 atoms, with no surface and no hydrogen of their own. A learned potential cooled each from a melt, at 10 K/ps from 1,900 to 700 K, at no pressure. r²SCAN relaxed the cells to zero pressure, though a cube keeps a shear stress of about 1 GPa, and aged them: it put a vacancy (neutral, and +2) or a proton at each O, or a hydride beside each metal atom, relaxed, undid that and relaxed again, and kept any form that was over 0.04 eV lower with no O–O or metal–metal bond. A wider search can still find lower ones. A sputtered or ALD film isn't made so, and its structure may differ.", "known_errors": "Against PySCF's r²SCAN with all electrons in 11 small molecules, the gradients at In, Ga and Zn were on average 10 to 12% too small with the usual potentials, and 2 to 4% with semicore ones, which free the next s and p shells. With either they were about 4% too small at O, and 3% too large at H. In four cells of amorphous InGaZnO₄, semicore potentials raised In's by 10%, Ga's by 9% and Zn's by 4%. No value here is corrected for that. In five defects' cells with the usual potentials, a cutoff of 600 eV or four k-points moved an element's in r²SCAN by under 1% on average. No larger cell was tried, and no second code has repeated a film.", "lab_check": "Against seven measured couplings of Zn, Ga and O in crystalline oxides and hydroxides, r²SCAN's median miss was 20%, which misses our bar of 15%, LAK's 20% and HSE06's 18%. r²SCAN's were 20 to 26% too small at three Ga, 43% at the one Zn, and up to 17% too large at three O. With semicore potentials, which we tried afterwards, its median miss was 18%. We found none at In or H, or in a film.", "series": "Quadrupole couplings: perfect cells of amorphous In–Ga–Zn oxide (In:Ga:Zn = 2:3:1)", "cell": {"name": "cell 4", "atoms": "In24 Ga36 Zn12 O102", "side_Å": 13.04, "film's_density_g/cm³": 5.81}, "¹¹⁵In": {"columns": "the atom (and its neighbours), its shortest and longest bonds in Å, C_Q in MHz in r²SCAN, LAK, HSE06 and semicore r²SCAN, and η in r²SCAN", "rows": ["0 (5 O) 2.03 2.38 -302 -301 -317 -320 0.85", "1 (5 O) 2.04 2.32 -53 -53 -58 -69 0.43", "2 (5 O) 2.02 2.51 128 128 134 141 0.36", "3 (5 O) 2.06 2.22 137 133 144 154 0.94", "4 (5 O) 2.07 2.33 211 207 224 234 0.25", "5 (6 O) 2.05 2.30 -214 -213 -224 -216 0.90", "6 (5 O) 2.05 2.41 -260 -258 -275 276 0.98", "7 (6 O) 2.07 2.40 256 255 268 269 0.79", "8 (6 O) 2.04 2.63 -234 -234 -246 -237 0.48", "9 (5 O) 2.07 2.23 189 188 200 221 0.92", "10 (6 O) 2.16 2.29 -116 -114 -123 -135 0.84", "11 (5 O) 2.05 2.24 135 132 141 144 0.70", "12 (5 O) 2.02 2.20 -177 -175 -189 192 0.99", "13 (5 O) 2.04 2.14 179 177 187 194 0.71", "14 (5 O) 2.03 2.24 -310 -308 -326 -321 0.93", "15 (5 O) 2.00 2.35 -294 -291 -312 -304 0.64", "16 (5 O) 2.05 2.42 318 315 333 355 0.72", "17 (5 O) 2.05 2.36 250 247 265 272 0.69", "18 (6 O) 2.08 2.28 212 211 222 232 0.48", "19 (5 O) 2.07 2.24 326 322 343 364 0.22", "20 (5 O) 2.07 2.23 327 322 342 364 0.57", "21 (4 O) 2.01 2.10 -315 -311 -337 -349 0.58", "22 (6 O) 2.12 2.31 -133 -132 -140 -149 0.96", "23 (5 O) 2.08 2.20 -187 -184 -198 -208 0.76"], "mean_size_of_C_Q_MHz": {"all": {"r²SCAN": 219, "LAK": 217, "HSE06": 231, "semicore r²SCAN": 238}, "the 17 with 5 O": {"r²SCAN": 222, "LAK": 220, "HSE06": 235, "semicore r²SCAN": 243}, "the 6 with 6 O": {"r²SCAN": 194, "LAK": 193, "HSE06": 204, "semicore r²SCAN": 206}}}, "⁷¹Ga": {"columns": "the atom (and its neighbours), its shortest and longest bonds in Å, C_Q in MHz in r²SCAN, LAK, HSE06 and semicore r²SCAN, and η in r²SCAN", "rows": ["24 (5 O) 1.90 2.00 -15.7 -15.9 -16.2 -17.0 0.86", "25 (5 O) 1.87 2.12 12.5 12.5 12.9 13.4 0.12", "26 (4 O) 1.84 1.91 12.2 12.3 12.6 13.1 0.88", "27 (5 O) 1.89 2.13 -11.2 -11.2 -11.6 -11.8 0.63", "28 (4 O) 1.81 1.89 -21.1 -21.1 -22.1 -23.2 0.64", "29 (4 O) 1.82 1.89 13.2 13.4 14.0 14.2 0.63", "30 (4 O) 1.84 1.88 11.3 11.3 11.6 12.5 0.11", "31 (4 O) 1.82 1.87 16.0 16.0 16.6 17.7 0.78", "32 (4 O) 1.84 1.94 16.1 16.2 16.7 17.9 0.83", "33 (4 O) 1.81 1.91 15.4 15.5 16.0 16.9 0.93", "34 (4 O) 1.81 1.87 19.6 19.5 20.3 20.9 0.44", "35 (4 O) 1.83 1.93 17.0 17.0 17.9 18.2 0.60", "36 (4 O) 1.81 1.89 -18.4 -18.4 -19.3 -19.5 0.75", "37 (4 O) 1.80 1.91 -16.6 -16.6 -17.4 -18.1 0.81", "38 (4 O) 1.82 1.86 -4.5 -4.5 -4.6 -5.0 0.75", "39 (4 O) 1.81 1.89 -13.2 -13.1 -13.7 -14.3 0.39", "40 (4 O) 1.83 1.93 14.8 14.8 -15.5 -16.4 0.99", "41 (4 O) 1.85 1.87 11.9 12.0 12.4 13.1 0.99", "42 (4 O) 1.80 1.85 -9.9 -9.9 -10.4 -10.9 0.16", "43 (5 O) 1.85 1.99 -7.1 -7.1 -7.2 -8.1 0.92", "44 (4 O) 1.78 1.87 -15.5 -15.6 -16.3 -16.7 0.28", "45 (4 O) 1.84 1.90 12.3 12.4 12.6 14.0 0.35", "46 (5 O) 1.86 2.02 8.8 8.7 9.2 9.3 0.44", "47 (6 O) 1.92 2.09 -11.2 -11.5 -11.7 -12.0 0.61", "48 (4 O) 1.83 1.89 11.7 11.7 12.0 13.2 0.73", "49 (4 O) 1.81 1.87 -16.0 -16.0 -16.5 -17.7 0.59", "50 (4 O) 1.79 1.95 -17.8 -17.8 -18.8 -19.4 0.81", "51 (5 O) 1.85 2.33 -15.9 -15.8 -16.5 -17.2 0.92", "52 (5 O) 1.85 2.32 21.2 21.5 21.8 22.7 0.18", "53 (5 O) 1.88 1.98 15.4 15.5 15.9 17.1 0.57", "54 (4 O) 1.80 1.91 -11.6 -11.7 -12.3 -13.2 0.48", "55 (6 O) 1.92 2.26 -11.6 -11.8 -11.9 12.3 0.96", "56 (5 O) 1.88 2.10 19.7 19.7 20.2 22.1 0.50", "57 (4 O) 1.82 1.85 -5.4 -5.3 -5.7 -6.2 0.83", "58 (5 O) 1.86 2.33 -9.4 -9.4 -9.7 -10.0 0.82", "59 (4 O) 1.84 1.87 7.9 7.9 8.2 8.7 0.39"], "mean_size_of_C_Q_MHz": {"all": {"r²SCAN": 13.6, "LAK": 13.6, "HSE06": 14.1, "semicore r²SCAN": 14.8}, "the 24 with 4 O": {"r²SCAN": 13.7, "LAK": 13.8, "HSE06": 14.3, "semicore r²SCAN": 15.0}, "the 10 with 5 O": {"r²SCAN": 13.7, "LAK": 13.7, "HSE06": 14.1, "semicore r²SCAN": 14.9}}}, "⁶⁷Zn": {"columns": "the atom (and its neighbours), its shortest and longest bonds in Å, C_Q in MHz in r²SCAN, LAK, HSE06 and semicore r²SCAN, and η in r²SCAN", "rows": ["60 (4 O) 1.91 2.04 20.2 20.4 20.6 21.2 0.44", "61 (4 O) 1.91 1.99 5.0 5.0 5.2 5.3 0.63", "62 (4 O) 1.94 2.10 21.3 21.7 21.7 23.0 0.39", "63 (4 O) 1.89 2.14 35.5 36.0 35.8 36.2 0.06", "64 (4 O) 1.88 2.13 21.6 21.8 21.9 22.6 0.96", "65 (4 O) 1.87 2.11 28.7 29.2 29.5 28.8 0.75", "66 (5 O) 1.88 2.50 -23.2 -23.5 -24.2 -24.5 0.37", "67 (4 O) 1.93 1.96 15.4 15.6 15.6 15.7 0.77", "68 (5 O) 1.94 2.18 14.3 14.5 -14.7 15.2 0.98", "69 (4 O) 1.93 1.99 -13.7 -13.8 -14.2 -14.7 0.42", "70 (4 O) 1.88 2.19 33.8 34.6 34.3 35.6 0.84", "71 (5 O) 1.92 2.39 21.3 21.7 21.7 21.8 0.59"], "mean_size_of_C_Q_MHz": {"all": {"r²SCAN": 21.2, "LAK": 21.5, "HSE06": 21.6, "semicore r²SCAN": 22.0}, "the 9 with 4 O": {"r²SCAN": 21.7, "LAK": 22.0, "HSE06": 22.1, "semicore r²SCAN": 22.6}, "the 3 with 5 O": {"r²SCAN": 19.6, "LAK": 19.9, "HSE06": 20.2, "semicore r²SCAN": 20.5}}}, "¹⁷O": {"columns": "the atom (and its neighbours), its shortest and longest bonds in Å, C_Q in MHz in r²SCAN, LAK, HSE06 and semicore r²SCAN, and η in r²SCAN", "rows": ["72 (InGaZn) 1.84 2.07 5.25 4.85 5.48 5.25 0.52", "73 (InGaZn) 1.94 2.14 4.54 4.23 4.73 4.54 0.43", "74 (InGa2) 1.80 2.19 5.59 5.24 5.79 5.61 0.32", "75 (In2Zn) 1.99 2.05 5.89 5.37 6.17 5.89 0.37", "76 (InGa2) 1.86 2.24 5.73 5.36 5.97 5.75 0.48", "77 (In2GaZn) 1.86 2.39 3.53 3.36 3.68 3.53 0.73", "78 (Ga3) 1.91 1.96 4.17 3.95 4.32 4.18 0.92", "79 (Ga3) 1.84 2.32 4.95 4.77 5.07 4.96 0.36", "80 (In2Ga) 1.95 2.04 2.66 2.37 2.86 2.66 0.34", "81 (In3) 2.02 2.18 5.95 5.53 6.19 5.94 0.11", "82 (Ga2Zn) 1.85 1.98 5.73 5.29 5.97 5.73 0.37", "83 (Ga2Zn2) 1.85 2.19 -2.07 -2.01 -2.18 -2.09 0.61", "84 (InGa2) 1.83 2.40 4.18 3.94 4.37 4.20 0.50", "85 (In2Ga2) 1.87 2.18 2.08 1.96 2.20 2.08 0.56", "86 (InGaZn2) 1.90 2.11 -1.95 -1.71 -2.19 -1.97 0.82", "87 (In3Ga) 1.98 2.29 -0.77 -0.72 -0.83 -0.76 0.77", "88 (InGa2) 1.84 2.10 -5.04 -4.83 -5.19 -5.05 0.90", "89 (InGa2) 1.88 2.19 6.12 5.76 6.35 6.13 0.35", "90 (In2GaZn) 1.96 2.24 3.08 2.88 3.26 3.09 0.75", "91 (InGa2Zn) 1.89 2.33 -2.81 -2.68 -2.94 -2.81 0.81", "92 (In3Zn) 2.06 2.33 2.61 2.43 2.79 2.62 0.76", "93 (In2Ga2) 1.91 2.26 2.65 2.51 2.75 2.65 0.25", "94 (InGaZn) 1.84 2.06 5.58 5.14 5.84 5.59 0.58", "95 (Ga2Zn) 1.82 1.98 3.93 3.68 4.04 3.93 0.52", "96 (Ga2Zn) 1.84 2.14 3.77 3.50 3.95 3.78 0.66", "97 (In3Ga) 1.95 2.32 3.36 3.28 -3.44 3.35 1.00", "98 (Ga3) 1.86 1.93 5.84 5.42 6.07 5.87 0.21", "99 (InGa2) 1.83 2.00 6.08 5.62 6.33 6.08 0.27", "100 (In2Ga) 1.84 2.20 4.15 3.70 4.47 4.16 0.44", "101 (InGa2) 1.83 2.24 5.02 4.68 5.27 5.03 0.34", "102 (In2Ga) 1.81 2.12 4.51 4.19 4.71 4.52 0.36", "103 (InGa2) 1.81 2.16 4.17 3.90 4.36 4.17 0.62", "104 (InGaZn) 1.82 2.05 -5.47 -5.15 -5.72 -5.45 0.75", "105 (In2GaZn) 1.84 2.25 1.89 1.68 2.10 1.90 0.73", "106 (Ga2Zn) 1.81 2.04 4.40 4.02 4.64 4.42 0.21", "107 (InGa2) 1.85 2.20 -4.81 -4.53 -4.98 -4.83 0.67", "108 (Ga2) 1.80 1.86 -5.17 -4.92 -5.35 -5.18 0.84", "109 (In2Ga) 1.85 2.14 4.71 4.43 4.92 4.71 0.16", "110 (Ga3) 1.86 1.99 3.78 3.57 3.91 3.79 0.67", "111 (Ga2Zn) 1.87 1.94 5.43 5.19 5.55 5.43 0.96", "112 (InGaZn) 1.84 2.08 3.77 3.49 3.93 3.77 0.42", "113 (In3Ga) 1.92 2.63 2.49 2.34 2.59 2.49 0.74", "114 (InGa2) 1.86 2.10 5.33 4.92 5.58 5.34 0.50", "115 (In2Ga) 1.81 2.18 5.20 4.92 5.37 5.20 0.70", "116 (In2Ga) 1.82 2.13 5.15 4.77 5.39 5.16 0.41", "117 (Ga3) 1.85 2.00 5.87 5.53 6.08 5.89 0.21", "118 (InGa2Zn) 1.85 2.33 2.60 2.43 2.70 2.60 0.54", "119 (Ga2Zn) 1.83 1.92 4.73 4.44 4.89 4.74 0.57", "120 (In3Zn) 2.04 2.31 -3.88 -3.62 -4.10 -3.85 0.23", "121 (Ga2Zn) 1.83 1.99 5.77 5.37 5.96 5.79 0.50", "122 (In2Ga) 1.83 2.10 5.65 5.23 5.91 5.65 0.42", "123 (Ga3) 1.84 1.97 5.27 4.96 5.46 5.29 0.60", "124 (In2Ga) 2.09 2.09 4.26 3.94 4.48 4.26 0.30", "125 (Ga3) 1.83 1.94 5.65 5.29 5.85 5.67 0.41", "126 (InGa2) 1.82 2.38 5.41 5.02 5.66 5.43 0.47", "127 (InGa2) 1.93 2.17 1.95 1.75 2.12 1.95 0.85", "128 (InGaZn2) 1.87 2.38 -2.65 -2.50 -2.79 -2.66 0.56", "129 (In2Ga) 1.88 2.16 5.36 4.98 5.62 5.35 0.31", "130 (Ga3) 1.86 2.10 3.93 3.62 4.12 3.95 0.92", "131 (InGa2) 1.83 2.10 5.60 5.14 5.88 5.62 0.56", "132 (In2Ga) 1.86 2.20 5.08 4.70 5.34 5.08 0.25", "133 (In2GaZn) 1.88 2.51 -4.68 -4.54 -4.83 -4.67 0.52", "134 (In2Ga) 1.86 2.22 3.37 3.21 3.48 3.37 0.36", "135 (In2Zn) 1.95 2.08 3.47 3.17 3.68 3.46 0.67", "136 (InGa2) 1.88 2.08 5.09 4.68 5.37 5.10 0.74", "137 (In2Zn2) 1.94 2.35 -3.16 -2.96 -3.35 -3.15 0.89", "138 (Ga3) 1.82 2.02 3.86 3.61 4.03 3.87 0.69", "139 (InGa2Zn) 1.95 2.28 -1.83 -1.76 -1.80 -1.80 0.49", "140 (GaZn2) 1.79 1.97 5.50 5.07 5.70 5.50 0.61", "141 (InGa2Zn) 1.91 2.42 2.79 2.62 2.94 2.80 0.59", "142 (Ga3) 1.87 1.95 5.65 5.30 5.87 5.67 0.48", "143 (InGa2) 1.84 2.10 4.60 4.30 4.79 4.62 0.38", "144 (Ga3) 1.86 1.94 6.28 5.89 6.50 6.30 0.18", "145 (In2Ga) 1.91 2.05 5.57 5.08 5.87 5.57 0.16", "146 (In2Ga2) 1.86 2.23 2.47 2.40 2.53 2.47 0.91", "147 (In2GaZn) 1.97 2.41 5.65 5.19 5.91 5.67 0.23", "148 (GaZn2) 1.80 1.91 4.67 4.25 4.90 4.67 0.65", "149 (InGa3) 1.87 2.29 2.13 2.02 2.21 2.14 0.89", "150 (InGa2) 1.85 2.23 4.56 4.28 4.72 4.58 0.69", "151 (InGa2) 1.82 2.11 4.58 4.28 4.72 4.59 0.29", "152 (InGa2) 1.87 2.17 4.54 4.17 4.81 4.55 0.10", "153 (Ga2Zn) 1.83 1.97 4.28 3.98 4.44 4.29 0.60", "154 (InZn2) 1.92 2.02 4.40 4.03 4.65 4.39 0.12", "155 (Ga3Zn) 1.87 2.50 4.52 4.29 4.67 4.54 0.39", "156 (In2Ga) 1.90 2.10 6.21 5.78 6.48 6.21 0.46", "157 (In4) 2.07 2.30 -3.40 -3.20 -3.55 -3.37 0.76", "158 (In4) 2.14 2.36 2.51 2.32 2.66 2.49 0.95", "159 (GaZn2) 1.78 1.95 5.29 4.85 5.51 5.28 0.70", "160 (Ga2Zn2) 1.90 2.18 3.45 3.35 3.53 3.45 0.30", "161 (In2Ga) 1.88 2.14 6.24 5.88 6.49 6.25 0.34", "162 (In2Ga) 1.85 2.12 4.50 4.20 4.69 4.50 0.06", "163 (In2GaZn) 1.89 2.24 2.96 2.79 3.10 2.95 0.89", "164 (InGa2) 1.90 2.14 5.66 5.31 5.89 5.67 0.20", "165 (InGaZn) 1.82 2.07 -5.47 -5.14 -5.70 -5.47 0.96", "166 (InGa2) 1.81 2.20 5.48 5.19 5.67 5.50 0.34", "167 (GaZn2) 1.83 1.93 5.34 4.90 5.51 5.34 0.13", "168 (In2Ga) 1.83 2.33 4.46 4.18 4.67 4.46 0.69", "169 (InGa2) 1.83 2.11 6.57 6.26 6.72 6.57 0.23", "170 (In3Zn) 1.95 2.21 -1.27 -1.16 -1.37 -1.28 0.75", "171 (In2Zn) 1.88 2.09 6.01 5.54 6.30 6.00 0.55", "172 (In2Ga2) 1.94 2.33 2.27 2.18 2.31 2.27 0.54", "173 (InGa2) 1.81 2.12 4.69 4.39 4.86 4.72 0.26"], "mean_size_of_C_Q_MHz": {"all": {"r²SCAN": 4.36, "LAK": 4.07, "HSE06": 4.54, "semicore r²SCAN": 4.36}, "the 72 with 3 metals": {"r²SCAN": 4.97, "LAK": 4.63, "HSE06": 5.18, "semicore r²SCAN": 4.98}, "the 29 with 4 metals": {"r²SCAN": 2.81, "LAK": 2.65, "HSE06": 2.94, "semicore r²SCAN": 2.81}}}, "run_times": ["r²SCAN ground state, with core levels and field gradients, in VASP (174 atoms): 665 s on 16 vCPUs (Intel Xeon).", "LAK ground state, with core levels and field gradients, in VASP (174 atoms): 785 s on 16 vCPUs (AMD EPYC).", "HSE06 ground state, with core levels and field gradients, in VASP (174 atoms): 4,049 s on 16 vCPUs (AMD EPYC).", "semicore r²SCAN ground state, with core levels and field gradients, in VASP (174 atoms): 3,104 s on 16 vCPUs (AMD EPYC)."]}